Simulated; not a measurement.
{"formula": "MnIO2", "space_group": "R-3m", "property": "plasma frequency and Fermi velocity", "method": {"name": "r²SCAN+U (U = 1.7 eV on Mn)", "program": "The DFT code and BoltzTraP2 26.3.1", "known_error": "In our tests on 28 metals, its plasma frequencies missed the measured ones by 13% in the median and were mostly too high, most of all in the magnets Fe and FeSn, at 1.7 and 2.6 times the measured."}, "notes": ["BoltzTraP2 interpolated the bands from 515 irreducible k-points. The sums over the Fermi surface are at 300 K, without spin–orbit coupling. The plasma frequency is Drude's, unscreened. All electrons are taken to have one mean free path λ, which isn't calculated. Correlations that make electrons heavier are left out.", "These figures depend on the U, and this method can leave a real Mott insulator metallic.", "These are the figures of the magnetic order that is given, and can change much with that order.", "The remaining notes are on the crystal's structure and ground state.", "r²SCAN+U can choose the wrong magnetic order, or give one to a crystal that really has none."], "caution": "The crystal's structure or ground state is in some doubt; see the notes after the results.", "structure": {"cell": {"a": 3.365, "c": 18.75}, "sites": [["Mn", "3a", 0, 0, 0], ["I", "3b", 0, 0, 0.5], ["O", "6c", 0, 0, 0.3868]], "relaxed_in": "r²SCAN+U (U = 1.7 eV on Mn)", "starting_structure": "a calculated one from the Alexandria database"}, "values": {"plasma_frequency_eV": 3.65, "rms_fermi_velocity_1e5_m_per_s": 5.4, "resistivity_times_mean_free_path_1e-16_ohm_m2": 20.8, "lowest_plasma_frequency_eV": 0.51, "highest_plasma_frequency_eV": 4.46, "resistivity_times_mean_free_path_along_best_axis_1e-16_ohm_m2": 13.9, "resistivity_times_mean_free_path_along_worst_axis_1e-16_ohm_m2": null}, "ground_state": {"method": "r²SCAN+U", "program": "dft", "energy_above_hull_meV_per_atom": 319, "magnetic_order": "antiferromagnetic"}, "notes_on_the_results": {"notes": ["The plasma frequency is 4.46 eV in the ab plane and 0.51 along c, with a root mean square of 3.65. On their own k-mesh, these sums have 0.27 states per eV and atom at the Fermi level.", "The resistivity times λ is 13.9 × 10⁻¹⁶ Ω m² in the ab plane and 1000 along c, with a harmonic mean of 20.8. A product of over 999 isn't given as a value, since it is only rough, and the k-mesh's noise can make it far too low.", "The remaining notes are on the crystal's structure and ground state.", "The crystal comes out as a metal with its U, which suits insulators: a U favours moments, and an order of charges or orbitals that would open a gap can be missed."]}, "run_times": {"this_property": ["r²SCAN+U single point with band energies, 5 runs (8 atoms, 2,000 k-points, spin-polarised): from 16 s (bands at 72 k-points) to 38 s (bands at 320 k-points) on 16 vCPUs (Intel Xeon), summing to 2.5 min.", "BoltzTraP2, band interpolation and Boltzmann transport, 3 runs (8 atoms, 12 bands): from 9 s (72 irreducible k-points) to 11 s (198 irreducible k-points) on 4 vCPUs (Intel Xeon), summing to 30 s.", "Together these used 43 vCPU-minutes."]}}